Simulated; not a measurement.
{"formula": "Pr3Tl", "space_group": "Pm-3m", "property": "plasma frequency and Fermi velocity", "method": {"name": "r²SCAN", "program": "Our DFT code and BoltzTraP2 26.3.1", "known_error": "In our tests on 28 metals, its plasma frequencies missed the measured ones by 13% in the median and were mostly too high, most of all in the magnets Fe and FeSn, at 1.7 and 2.6 times the measured."}, "notes": ["BoltzTraP2 interpolated the bands from 84 irreducible k-points. The sums over the Fermi surface are at 300 K, without spin–orbit coupling. The plasma frequency is Drude's, unscreened. All electrons are taken to have one mean free path λ, which isn't calculated. Correlations that make electrons heavier are left out.", "These are the figures of the magnetic order that is given, and can change much with that order.", "The remaining notes are on the crystal's structure and ground state.", "Pr is calculated as trivalent, with its 4f electrons held in the core, so their moment and levels are left out. Its PAW file is pslibrary's, regenerated with an added f projector that was set by agreement with VASP.", "The ground state's values with spin–orbit coupling are our DFT code's without it, plus the changes that VASP finds in r²SCAN, since our DFT code can't add it with our PAW files that hold 4f electrons in the core."], "caution": "The crystal's structure or ground state is in some doubt; see the notes after the results.", "structure": {"cell": {"a": 5.028}, "sites": [["Pr", "3c", 0, 0.5, 0.5], ["Tl", "1a", 0, 0, 0]], "relaxed_in": "r²SCAN", "starting_structure": "a measured one from the Crystallography Open Database"}, "values": {"plasma_frequency_eV": 3.12, "rms_fermi_velocity_1e5_m_per_s": 3.43, "resistivity_times_mean_free_path_1e-16_ohm_m2": 18.9, "spin_polarisation_of_current_percent": 4}, "ground_state": {"method": "r²SCAN", "program": "our DFT code", "energy_above_hull_meV_per_atom": 7, "magnetic_order_without_4f_moments": "ferromagnetic", "kind_of_order_is_decided_in_this_method": false}, "notes_on_the_results": {"notes": ["The mean plasma frequency is 2.25 eV for the majority spin and 2.16 eV for the minority spin, which add in squares. In these sums the two spins have 0.49 and 0.52 states per eV and atom, with root-mean-square velocities of 3.56 and 3.30 × 10⁵ m/s. With one relaxation time, the current's spin polarisation is 4%, in favour of the majority spin.", "The remaining notes are on the crystal's structure and ground state.", "Its volume ends 6% larger than in the measured structure from which it began, which is beyond the usual error.", "Only estimates put some other structures of this formula higher, so one may still be lower. They rest partly on a stored DFT result in VASP's r²SCAN, shifted by a fit to the scale of our DFT code's r²SCAN, and partly on a structure that a learned potential relaxed, and DFT didn't.", "The magnetic order is undecided, since the lowest states are too close to rank with confidence. DFT often gives a metal weak moments, outside its 4f shells, that the real one lacks, so this one's may not be real."]}, "run_times": {"this_property": ["Our DFT code, r²SCAN single point with band energies, 2 runs (4 atoms, 2,048 k-points, spin-polarised): 18 s (bands at 35 k-points) and 22 s (bands at 84 k-points) on 4 vCPUs (AMD EPYC).", "Our DFT code, r²SCAN single point with band energies (4 atoms, 2,048 k-points, bands at 320 k-points, spin-polarised): 12 s on 16 vCPUs (AMD EPYC).", "BoltzTraP2, band interpolation and Boltzmann transport, 2 runs (4 atoms): 5 s (9 bands, 84 irreducible k-points) and 6 s (8 bands, 35 irreducible k-points) on 4 vCPUs (AMD EPYC).", "Together these used 6.6 vCPU-minutes."]}}